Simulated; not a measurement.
{"formula": "Mn2O3", "space_group": "Ia-3", "property": "relaxed structure and ground state", "method": {"name": "rev-vdW-DF2", "program": "VASP 6.6.1", "in_general": "The crystal is relaxed with density functional theory in VASP, a plane-wave PAW code, using rev-vdW-DF2, a nonlocal van der Waals functional, with spin. DFT starts from a learned potential's guess (PET-MAD or PET-OMat) where that lies near the starting structure, and from the starting structure too where the guess goes far. A few collinear magnetic orders are tried wherever a moment survives, and the relaxation keeps the starting symmetry unless such an order lowers it. All this is at 0 K, for perfectly ordered crystals, without zero-point energy, spin–orbit coupling or a Hubbard U. VASP gives the energies, forces and stresses, and our own optimiser moves the atoms and the cell, with the stress corrected for the finite cutoff.", "caveats": ["This functional's exchange is a GGA's, which makes a magnetic insulator's gap far too narrow, or closes it. In our test rev-vdW-DF2 gave NiCl₂ 1.0 eV, where HSE06 gave 4.2.", "The ground state's runs didn't search the filling of the open d or f shell, so a state of lower energy, perhaps with a gap, may have been missed."]}, "notes": ["This functional's exchange is a GGA's, which makes a magnetic insulator's gap far too narrow, or closes it. In our test rev-vdW-DF2 gave NiCl₂ 1.0 eV, where HSE06 gave 4.2."], "values": {"volume_Å3_per_atom": 10.52, "density_g_per_cm3": 4.99, "formation_energy_eV_per_atom": -1.778, "band_gap_eV": 0.0, "magnetic_order": "antiferromagnetic", "net_spin_moment_μB_per_formula_unit": 0.0, "largest_atomic_spin_moment_μB": 3.17}, "structure": {"cell": {"a": 9.44}, "sites": [["Mn", "8a", 0, 0, 0], ["Mn", "24d", 0.2845, 0, 0.25], ["O", "48e", 0.0832, 0.1283, 0.6445]], "relaxed_in": "rev-vdW-DF2", "starting_structure": "a measured one from the Crystallography Open Database", "before_relaxation": {"space_group": "Pbca", "cell": {"a": 9.405, "b": 9.423, "c": 9.416}, "sites": [["Mn", "4a", 0, 0, 0], ["Mn", "4b", 0, 0, 0.5], ["Mn", "8c", 0.0059, 0.2475, 0.2152], ["Mn", "8c", 0.2147, 0.0013, 0.753], ["Mn", "8c", 0.2456, 0.7149, 0.0046], ["O", "8c", 0.0805, 0.6276, 0.1492], ["O", "8c", 0.0851, 0.1299, 0.8557], ["O", "8c", 0.1241, 0.6469, 0.4196], ["O", "8c", 0.1343, 0.1471, 0.5869], ["O", "8c", 0.1443, 0.5824, 0.8745], ["O", "8c", 0.1503, 0.0847, 0.133]]}}, "measured": ["Measured at an unlisted temperature, in space group Pbca: a = 9.405 Å, b = 9.423 Å and c = 9.416 Å (Geller, Acta Crystallographica B, 1971; COD 9007520). The relaxed volume is 0.8% larger. The relaxed crystal is more symmetric than the measured one: its cell's shape differs by strains of up to 0.1%, and its atoms are displaced by up to 0.07 Å. The measured crystal has twice as many atoms in its primitive cell."], "notes_on_the_results": {"notes": ["Relaxed Mn₂O₃: space group Ia-3, 40 atoms in the primitive cell, 10.52 Å³ per atom, 4.99 g/cm³", "The crystal began in space group Pbca with 80 atoms in the primitive cell, and ended within 0.03 Å of this higher symmetry.", "Neighbours: Mn1 has 6 O at 1.99 Å [MnO₆ octahedron, angles 85 to 95°]. Mn2 has 6 O (2 at 1.92, 2 at 2.00 and 2 at 2.24 Å). O has 4 Mn at 1.92 to 2.24 Å. The shortest Mn–Mn distance is 3.12 Å.", "Formation energy: −1.778 eV per atom, from antiferromagnetic γ-Mn (space group I4/mmm, not its usual form) and O₂ molecules.", "Magnetism: undecided, since the lowest states are too close to rank with confidence. One has a net moment of 3.9 μB per formula unit, and the results here are for another, which is antiferromagnetic, with no net moment. Spins are opposed in 1/3 of the Mn1–Mn2 pairs at 3.12 Å and in 1/3 of the Mn2–Mn2 pairs at 3.13 Å. The moments within atomic spheres, whose radii are about 0.4 of each atom's shortest bond and so grow with it, are Mn1 ±2.97; Mn2 ±3.17, ±3.12 and ±3.09; O ±0.04 μB. A doubled cell would be over our limit of 80 atoms, so spins that are one cell apart were parallel in every start.", "This is the lowest state found from nine collinear starts. On the structure relaxed from parallel spins, rougher runs with fewer k-points give the states these energies in meV per Mn, by the share of pairs that are opposed: this order (1/3 of Mn1–Mn2 at 3.12 Å, 1/3 of Mn2–Mn2 at 3.13 Å, 2/3 of Mn1–Mn2 at 3.58 Å and 2/3 of Mn1–Mn1 at 4.72 Å), −20; 1/3 of Mn1–Mn2 at 3.12 Å, 2/3 of Mn2–Mn2 at 3.13 Å, 1/3 of Mn1–Mn2 at 3.58 Å and none of Mn1–Mn1 at 4.72 Å, −19.7; 1/3 of Mn1–Mn2 at 3.12 Å, 1/3 of Mn2–Mn2 at 3.13 Å, 2/3 of Mn1–Mn2 at 3.58 Å and 1/3 of Mn1–Mn1 at 4.72 Å, −18.4; parallel, 0; all of Mn1–Mn2 at 3.12 Å, none of Mn2–Mn2 at 3.13 Å, all of Mn1–Mn2 at 3.58 Å and none of Mn1–Mn1 at 4.72 Å, +42. With the full k-points, this state lies 21 meV per Mn below parallel spins. Relaxing this state failed or led to another, so its structure is not its own minimum. The list leaves out further states, from −17.9 up.", "Band gap (rev-vdW-DF2): none, so it is a metal. Its Fermi level lies about 0.2 eV above a gap of about 0.5 eV, with 4 electrons between them for every 40 atoms. The density of states at the Fermi level, averaged over about 0.1 eV, is 0.52 per eV per atom."]}, "run_times": {"this_calculation": ["The learned potential PET-OMat, first guess at the structure, which DFT may not use (80 atoms): 12 s on 4 vCPUs (Intel Xeon).", "VASP, rev-vdW-DF2 single point, 15 runs (spin-polarised): from 23 min (80 atoms, 3×3×3 k-mesh, light settings) to 5.4 h (80 atoms, 54 k-points) on 32 vCPUs, summing to 17 h.", "The learned potential PET-OMat, finite-difference Hessian to precondition DFT's relaxation, 6 runs (80 atoms): 20 to 45 s each on 4 vCPUs, summing to 3.4 min.", "VASP, rev-vdW-DF2 relaxation, 2 runs (80 atoms, spin-polarised): 5.7 h (54 k-points, 4 steps) and 9.9 h (36 k-points, 10 steps) on 32 vCPUs.", "VASP, rev-vdW-DF2 relaxation, unfinished, 4 runs (80 atoms, 36 k-points, spin-polarised): 10 h each on 32 vCPUs (AMD EPYC), summing to 40 h.", "VASP, rev-vdW-DF2 single point with band energies (40 atoms, 108 k-points, bands at 78 k-points, spin-polarised): 88 min on 32 vCPUs (AMD EPYC).", "Together these used 2379 vCPU-hours."]}}